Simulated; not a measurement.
{"formula": "Ba3SrF8", "space_group": "I4/mmm", "property": "effective masses", "method": {"name": "r²SCAN without spin–orbit coupling or phonons, as the bare bands' conductivity masses, averaged over each edge's carriers at 300 K", "program": "The DFT code and BoltzTraP2 26.3.1", "known_error": "We have no test on bands as narrow as its holes', whose masses depend strongly on the functional, and whose real carriers often hop as small polarons, while in our tests the electrons' masses of 12 semiconductors were 8% off HSE06's."}, "notes": ["A carrier's mass is the harmonic mean over directions.", "The distance to the next band is the least at one k-point, among the states within 0.1 eV of the edge.", "Coordinates of k are in the reciprocal axes of the conventional cell.", "The remaining notes are on the crystal's structure and ground state.", "The gap of a halide in r²SCAN is typically 25 to 35% too narrow, by our tests."], "caution": "Some of these results are doubtful; see the notes after them.", "values": {"electron_mass_mₑ": 0.59, "electron_masses_by_direction_mₑ": {"in the ab plane": 0.58, "along c": 0.62}, "electron_density_of_states_mass_mₑ": 0.58, "effective_density_of_conduction_states_at_300_K_per_cm3": 1.1e+19, "conduction_bottom_at": "Γ", "distance_to_the_next_conduction_band_eV": 0.41, "hole_mass_mₑ": 5.0, "hole_masses_by_direction_mₑ": {"in the ab plane": 5.1, "along c": 4.9}, "hole_density_of_states_mass_mₑ": 14, "effective_density_of_valence_states_at_300_K_per_cm3": 1.3e+21, "valence_top_at": "near k = (0.48, 0, 0)", "distance_to_the_next_valence_band_eV": 0.0}, "structure": {"cell": {"a": 6.097, "c": 12.177}, "sites": [["Ba", "2a", 0, 0, 0], ["Ba", "4d", 0, 0.5, 0.25], ["Sr", "2b", 0, 0, 0.5], ["F", "16m", 0.2416, 0.2416, 0.3788]], "relaxed_in": "r²SCAN", "starting_structure": "a calculated one, made by putting other elements into a structure from the Materials Project or the Crystallography Open Database and relaxing it with the learned potential PET-OMat"}, "ground_state": {"method": "r²SCAN", "program": "dft", "energy_above_hull_meV_per_atom": 10, "magnetic_order": "none"}, "notes_on_the_results": {"notes": ["HSE06 puts the valence top at zone-boundary point k = (0.5, 0.5, 0), so the holes' masses may differ from these."]}, "run_times": {"this_property": ["r²SCAN single point with band energies, 2 runs (12 atoms, 75 k-points): 8 s (bands at 1 k-point) and 13 s (bands at 30 k-points) on 4 vCPUs (AMD EPYC).", "r²SCAN single point with band energies, 4 runs (12 atoms, 75 k-points): from 11 s (bands at 190 k-points) to 22 s (bands at 320 k-points) on 16 vCPUs (AMD EPYC), summing to 63 s.", "BoltzTraP2, band interpolation and Boltzmann transport (12 atoms, 16 bands, 440 irreducible k-points): 9 s on 4 vCPUs (Intel Xeon).", "Together these used 19 vCPU-minutes."]}}